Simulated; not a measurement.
{"formula": "HfNiAl2", "space_group": "Cmcm", "property": "optical response and colour of a metal", "method": {"name": "r²SCAN", "program": "dft", "known_error": "In our tests on 21 metals, its reflectance near 633 nm missed the measured one by 4 percentage points in the median, but by 19 to 28 in copper, TiN and AuAl₂, and in an earlier test by 38 in VN."}, "notes": ["The spectrum is that of independent particles, without local fields or spin–orbit coupling. The free electrons' damping isn't calculated, but taken as 0.1 eV. The transitions between bands are smeared by 0.1 eV, and their lifetimes, which would smooth peaks and dips, are left out.", "A reflectance is a flat surface's at normal incidence, and the colour is that of its mirror reflection in daylight. They and ε are means over polarisations. The film is free-standing and has that mean ε, and the sunlight is AM1.5G. The sphere is far smaller than the wavelength, and a value for a range is a mean over photon energy.", "The lowest plasmon is taken as the first energy at which ε₁ rises through zero with an ε₂ under 2, or under 5 if that zero is sharp. The strongest peak of energy loss can lie far higher. Over 8 eV ε₁ often grazes zero, so the plasmon can be many eV wide, and another zero could have counted. Its energy hasn't been tested against measurement."], "structure": {"cell": {"a": 4.02, "b": 9.442, "c": 6.454}, "sites": [["Hf", "4c", 0, 0.0665, 0.25], ["Ni", "4c", 0, 0.7908, 0.25], ["Al", "8f", 0, 0.3584, 0.05]], "relaxed_in": "r²SCAN", "starting_structure": "a calculated one from the Alexandria database"}, "values": {"unscreened_plasma_energy_of_free_electrons_eV": 3.63, "least_unscreened_plasma_energy_over_polarisations_eV": 3.3, "polarisation_of_plasmon_and_onset": "along b", "lowest_plasmon_eV": 17.47, "interband_onset_eV": null, "reflectance_percent": {"450 nm": 46, "550 nm": 54, "633 nm": 55, "650 nm": 55}, "permittivity_at_633_nm": {"ε1": 0.98, "ε2": 23}, "interband_ε2": {"0.5 eV": 28, "0.75 eV": 28, "1 eV": 26, "1.25 eV": 34, "1.5 eV": 31, "2 eV": 23, "3 eV": 14, "5 eV": 10}, "colour_CIELAB": {"L*": 78, "a*": -2, "b*": 7, "C*": 7}, "sunlight_absorbed_by_an_opaque_piece_percent": 45, "daylight_through_a_10_nm_film_percent": 22, "width_of_hyperbolic_range_eV": 0.0, "absorption_of_a_small_sphere_in_water_um2_per_um3": {"400 to 700 nm": 14, "700 to 1350 nm": 4.2}, "mean_interband_ε2_from_800_to_2500_nm": 29}, "ground_state": {"method": "r²SCAN", "program": "dft", "energy_above_hull_meV_per_atom": 19, "magnetic_order": "none"}, "notes_on_the_results": {"notes": ["The free electrons' plasma energy is 3.63 eV (3.4 along a, 4.1 along b and 3.3 along c). The plasmon is given for light polarised along b, where the crystal conducts best. That polarisation's ε₁ first rises through zero at 0.78 eV, but with an ε₂ of 27 that is too damped to count as a plasmon. The lowest zero that is sharp, or has little loss, is the plasmon at 17.47 eV.", "Up to 8 eV, the mean ε₂ of the transitions between bands has a local peak of 34 at 1.3 eV. For light polarised along b, the ε₂ of the transitions between bands is already over 1 at 0.3 eV, the lowest energy that is looked at, so no onset is given. A clear window, in which it stays under 1 just above the plasmon, is looked for only where the plasmon lies under 5 eV.", "At 633 nm, by axis, ε is 0.92 + 17i along a, −0.17 + 26i along b and 2.2 + 27i along c. Depending on the polarisation, it reflects 50% along a, 58% along b and 57% along c, a contrast of 8 points.", "The absorption of a small sphere of it in water has no strong, clear peak between 0.5 and 5 eV, but rises to 50 μm² per μm³ by 5 eV. The sphere's plasmon needs ε₁ near −3.5 and a small ε₂.", "From 1.54 eV to 4.58 eV, ε₁ is negative for one polarisation and positive for another, and that is the widest of several such stretches. But to count as hyperbolic it has to be larger in size than ε₂ in both, and no such range is 0.05 eV wide. Within that stretch it comes nearest at 3.52 eV, where ε is 4.7 + 12i along a, 2.4 + 12i along b and −3.6 + 12i along c."]}, "run_times": {"this_property": ["r²SCAN single point with independent-particle optics (8 atoms, 540 k-points, 270-point k-mesh for the optics, 110 bands, k·p interpolation between the k-points): 86 s on 4 vCPUs (AMD EPYC)."]}}